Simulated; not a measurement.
{"step": "Si–Si + a free H atom → Si• + H–Si, or a bridge of H", "site": "a vacancy of O", "place": "0.8 Å into the amorphous SiO₂ from interface 2, the first interface of SiO₂ with HfO₂", "stack": "Al-doped HfO₂/SiO₂ on Si(001)", "series": ["the reactions of one O vacancy (at O267, a vacancy of O) in a stack of Al-doped HfO₂/SiO₂ on Si(001), by the reagent"], "model": "The clean cell has 290 atoms and is 10.9 × 10.9 Å in the plane. It repeats 16 Å of Si, 6 Å of amorphous SiO₂, 11 Å of amorphous HfO₂ and 5 Å of amorphous SiO₂, with no vacuum. The cell is a periodic stack of 16 Å of Si(001), at its own r²SCAN lattice in the plane, and 11 Å of amorphous HfO₂, of about 9.2 g/cm³, with 6 Å of amorphous SiO₂ between them on each side. Two Al atoms (1.7×10¹⁴ cm⁻²) lie at each interface of the SiO₂ with the HfO₂, as a dipole layer. The channel's two faces have 24 Si–O and 4 Si–H bonds, and 2 Si–Si between their own atoms. The film has just enough oxygen to close every shell. The learned potentials NEP89 and PET-MAD melted the film and cooled it over about 160 ps, with restraints that kept the faces' chosen bonds, the layers and a small dipole, and kept it from crystallising. It was chosen from several such quenches for a clean gap and a weak field in the channel, in r²SCAN. r²SCAN made and undid 24 defects in it, to let it settle, and relaxed its atoms and its period. A real interface has many local structures, and this is only one model.", "method": "Plane-wave PAW DFT in our DFT code, with waves that fade out about a cutoff of 510 eV and end at 561, the one k-point (¼, ¼, ¼) and 0.01 eV of Gaussian smearing. A model of springs sketched routes for this step, with its possible partners and the sides from which they meet. A learned potential followed those, and proposed 4 routes. The meta-GGA r²SCAN took a single point at each one's top, and relaxed the ends of the lowest 3, with all atoms free in a fixed lattice. It ran a climbing-image nudged elastic band of five inner images on 2 of them, and the one with about the lowest top is given, with a preference for the named bonds and for low ends. The screened hybrid HSE06 then relaxed that route's ends and band again. The values in the double range-separated hybrid HISS and the long-range corrected hybrid LC-ωPBE are single points on HSE06's structures. The values in r²SCAN+rVV10 and the GGA RPBE are single points on r²SCAN's structures. The periodic images of each stage's fitted dipole are removed by this study's own model of layered dielectrics. Every functional's start, top and end were solved with a search for lower electronic states. This is one step at one site of one model, and another mechanism can be lower. The energies have no vibrations, tunnelling or temperature.", "known_errors": "Against 10 measured activation energies of H₂'s reaction with dangling bonds and of the H's loss, with zero-point terms, HSE06 was 0.35 eV off on average (16% of their size). That missed our marks, but beat predicting no change between like cases. The others' mean misses were: HISS 0.36 eV (17%), r²SCAN 0.39 eV (18%). At the Si and Ge of a channel, its barriers counted from H₂ in the gas were on average 0.33 eV too low (21%), and its energies to free an H atom 0.48 eV too high (18%). Some of the measured barriers count from H₂ dissolved in the oxide, which could move that first error by 0.1 eV (6%) either way. Those are all in Si, SiGe, SiC or SiO₂, and no other material's, passivant's or step's energy was checked. In 162 cases drawn at random, a wider search from another seed found a top over 0.1 eV lower in r²SCAN for 11, by up to 1.05 eV (65% of its barrier). In 124 cases, VASP's r²SCAN barrier on the same structures differed by 0.01 eV on average (0.9%). A site alone was relaxed once from the clean stack's structure, with no search for lower forms. ", "notes": ["In HSE06 and r²SCAN an atom over 5 Å away moves by over 0.4 Å between the ends, so the energies may include a change in the stack itself.", "In r²SCAN the start lies under 0.03 eV below the top, and so is hardly a minimum.", "The two paths differ in whether O124–Hf218 changes, so some of the functionals' spread may come from that."], "conventions": "The reaction energy is the end's less the start's. Each is this route's own local minimum, with the reactants or the products side by side, and their lowest form can lie well under it. Atoms keep their numbers in the clean stack, but for added ones and the site's own H, which follow those, and z runs across the layers. Each near atom is given in one periodic image, so a bond may cross the cell's edge. An IAO charge is an atom's charge in our DFT code's intrinsic atomic orbitals.", "bonds_in_HSE06": {"broken": ["Si120–Si211", "Hf151–O281", "O152–Hf188", "Hf173–O195"], "formed": ["Si120–H291", "O124–Al198", "Hf151–O247", "Hf213–O254"]}, "barrier_eV": {"HSE06": 0.04, "HISS": 0.05, "LC-ωPBE": 0.05, "r²SCAN": 0.03, "r²SCAN+rVV10": 0.03, "RPBE": 0.06}, "reverse_barrier_eV": {"HSE06": 0.95, "HISS": 0.96, "LC-ωPBE": 0.93, "r²SCAN": 0.95, "r²SCAN+rVV10": 0.91, "RPBE": 0.8}, "reaction_energy_eV": {"HSE06": -0.9, "HISS": -0.91, "LC-ωPBE": -0.88, "r²SCAN": -0.93, "r²SCAN+rVV10": -0.88, "RPBE": -0.73}, "eV over the neutral site alone and a free H atom": {"start": {"HSE06": 0.12, "HISS": 0.1, "LC-ωPBE": 0.13, "r²SCAN": -0.02, "r²SCAN+rVV10": -0.1, "RPBE": 0.24}, "top": {"HSE06": 0.17, "HISS": 0.15, "LC-ωPBE": 0.18, "r²SCAN": 0.01, "r²SCAN+rVV10": -0.07, "RPBE": 0.31}, "end": {"HSE06": -0.78, "HISS": -0.8, "LC-ωPBE": -0.76, "r²SCAN": -0.94, "r²SCAN+rVV10": -0.98, "RPBE": -0.49}}, "agreement_of_the_functionals": {"spread_of_the_barrier": "0.03 eV, where HSE06's barrier is 0.04 eV", "all_give_the_reaction_energy_one_sign": true}, "paths": {"HSE06": {"distance_along_it_angstrom": [0.0, 1.3, 2.35, 3.68, 4.94, 6.48, 7.78], "uncorrected_energy_eV": [0.0, 0.02, 0.05, -0.18, -0.3, -0.74, -0.91], "lengths_angstrom": {"Si120–Si211": [2.4, 2.4, 2.4, 2.46, 2.72, 3.24, 3.37], "Si120–H291": [3.64, 3.35, 2.63, 1.85, 1.51, 1.48, 1.48], "O124–Al198": [2.59, 2.6, 2.6, 2.58, 2.58, 2.39, 2.01], "Hf151–O247": [3.25, 3.26, 3.26, 3.2, 3.03, 2.89, 2.43], "Hf151–O281": [2.49, 2.48, 2.48, 2.68, 3.32, 3.35, 3.45], "O152–Hf188": [2.8, 2.78, 2.82, 2.92, 2.8, 2.91, 3.25], "Hf173–O195": [2.46, 2.45, 2.44, 2.42, 2.7, 2.86, 3.06], "Si211–H291": [3.97, 3.99, 2.95, 1.69, 1.98, 2.18, 2.31], "Hf213–O254": [3.7, 3.69, 3.65, 3.69, 3.42, 2.38, 2.2]}}, "r²SCAN": {"distance_along_it_angstrom": [0.0, 1.65, 2.88, 3.99, 5.02, 6.22, 7.41], "uncorrected_energy_eV": [0.0, 0.03, -0.18, -0.22, -0.44, -0.82, -0.92], "lengths_angstrom": {"Si120–Si211": [2.4, 2.4, 2.44, 2.64, 2.99, 3.29, 3.36], "Si120–H291": [3.95, 2.64, 1.9, 1.55, 1.48, 1.48, 1.48], "O124–Al198": [2.61, 2.61, 2.59, 2.6, 2.52, 2.2, 1.98], "O124–Hf218": [2.2, 2.2, 2.2, 2.23, 2.27, 2.45, 2.88], "Hf151–O247": [3.28, 3.27, 3.26, 3.17, 3.04, 2.85, 2.44], "Hf151–O281": [2.45, 2.44, 2.48, 2.91, 3.24, 3.16, 3.41], "O152–Hf188": [2.71, 2.76, 2.86, 2.67, 2.67, 2.9, 3.23], "Hf173–O195": [2.46, 2.44, 2.42, 2.59, 2.71, 2.82, 3.04], "Si211–H291": [4.5, 3.03, 1.81, 1.96, 2.05, 2.22, 2.3], "Hf213–O254": [3.75, 3.69, 3.68, 3.5, 2.94, 2.26, 2.18]}}}, "hydrogen's_vibrations_in_r²SCAN": {"moving_atoms_with_all_others_held": ["H291"], "harmonic_modes_per_cm": {"start": [51, 168, 473], "top": ["103i", 195, 539], "end": [748, 844, 2176]}, "zero_point_energy_to_add_eV": {"barrier": {"H": 0.003, "D": 0.002}, "reverse_barrier": {"H": -0.188, "D": -0.133}, "reaction_energy": {"H": 0.191, "D": 0.135}}}, "rates": {"about": "Estimates as (kT/h) exp(−barrier/kT), with any zero-point term above, and with no entropy or tunnelling. They are for atoms that already lie as at that end, so the supply of a reactant isn't in them. A barrier under 0.15 eV has none, nor has a path with no top between its ends, or an end that is held or that lies over a dip. The isotope ratio is from the harmonic partition functions of the modes above. An error of 0.1 eV is a factor of 18 at 125 °C, and of 6 at 400 °C.", "reverse at 125 °C": {"log10_per_second": {"HSE06": 3.3, "HISS": 3.1, "LC-ωPBE": 3.5, "r²SCAN": 3.3, "r²SCAN+rVV10": 3.8, "RPBE": 5.2}, "spread_in_decades": 2.1, "rate_over_that_with_D_for_every_moving_H": 4.0}, "reverse at 400 °C": {"log10_per_second": {"HSE06": 7.4, "HISS": 7.4, "LC-ωPBE": 7.6, "r²SCAN": 7.4, "r²SCAN+rVV10": 7.7, "RPBE": 8.6}, "spread_in_decades": 1.2, "rate_over_that_with_D_for_every_moving_H": 2.2}}, "electrons_in_HSE06": {"gap of Si, eV": 1.13, "start": {"iao_charges": {"H291": 0.0, "Si211": 1.35, "Si120": 1.38}, "hirshfeld_spins": {"H291": 0.81}, "localised orbitals over the valence edge of Si": [{"eV": -3.21, "spin": "up", "filling": 1.0, "largest_shares": {"Si211": 0.19, "Si120": 0.16, "O254": 0.09, "O281": 0.09}}, {"eV": -3.21, "spin": "down", "filling": 1.0, "largest_shares": {"Si211": 0.17, "Si120": 0.15, "O254": 0.08, "O281": 0.08}}]}, "top": {"iao_charges": {"H291": 0.02, "Si211": 1.34, "Si120": 1.36}, "hirshfeld_spins": {"H291": 0.74}, "localised orbitals over the valence edge of Si": [{"eV": -3.22, "spin": "down", "filling": 1.0, "largest_shares": {"Si211": 0.12, "Si120": 0.1, "O254": 0.06, "O281": 0.06}}, {"eV": -2.71, "spin": "up", "filling": 1.0, "largest_shares": {"H291": 0.55}}]}, "end": {"iao_charges": {"H291": -0.19, "Si211": 1.35, "Si120": 1.55}, "hirshfeld_spins": {"Si211": 0.58}, "localised orbitals over the valence edge of Si": [{"eV": -0.7, "spin": "up", "filling": 1.0, "largest_shares": {"Si211": 0.48, "H291": 0.14, "O152": 0.09}}, {"eV": 2.26, "spin": "down", "filling": 0.0, "largest_shares": {"Si211": 0.27, "H291": 0.09, "O152": 0.05}}]}}, "ends_in_HSE06": {"start": [{"atom": "H291", "bonds_angstrom": {}}, {"atom": "Si211", "bonds_angstrom": {"O167": 1.634, "O152": 1.641, "O284": 1.681, "Si120": 2.402}, "bond_angles_degrees": [105.0, 105.5, 109.1, 110.4, 112.6, 114.0]}, {"atom": "Si120", "bonds_angstrom": {"O254": 1.598, "O134": 1.649, "O281": 1.662, "Si211": 2.402}, "bond_angles_degrees": [103.6, 107.4, 109.7, 109.9, 111.9, 114.0]}], "end": [{"atom": "H291", "bonds_angstrom": {"Si120": 1.475}}, {"atom": "Si211", "bonds_angstrom": {"O152": 1.621, "O167": 1.643, "O284": 1.669}, "bond_angles_degrees": [105.7, 111.6, 111.8]}, {"atom": "Si120", "bonds_angstrom": {"H291": 1.475, "O281": 1.596, "O134": 1.607, "O254": 1.66}, "bond_angles_degrees": [103.3, 107.5, 108.9, 109.2, 113.2, 114.2]}]}, "near_atoms_in_HSE06_angstrom": {"start": {"H291": [0.28, 0.29, -1.57], "O259": [-2.2, -0.23, -0.52], "O134": [2.36, 0.09, 0.06], "Si120": [2.06, -0.83, 1.4], "O254": [1.24, 0.02, 2.47], "O284": [-1.0, -2.4, 1.11], "Si211": [0.65, -2.73, 0.98], "O215": [-0.97, -2.01, -1.97], "Si278": [-2.4, -1.32, -1.7], "O228": [1.85, 2.59, -0.95], "Si138": [2.93, 1.57, -0.3], "O167": [0.87, -3.23, -0.56], "O139": [-0.15, 2.45, 2.61], "Si236": [-0.24, -3.42, -1.73], "Al198": [0.72, 1.23, 3.55], "O102": [0.93, 2.21, -3.39], "Si147": [-2.29, -2.84, 1.96], "Si257": [1.3, 3.32, -2.3], "O170": [3.49, 2.17, 1.1], "O281": [3.5, -1.28, 2.11], "O98": [-1.03, 0.69, -4.13], "O152": [0.92, -3.96, 2.03], "O253": [-1.29, -4.54, -1.25], "Hf213": [3.25, 3.11, 2.77], "O195": [-1.85, -4.33, 2.67], "O124": [2.33, -0.12, 5.06], "Hf173": [0.11, 5.12, 2.39], "Hf192": [5.11, -2.58, 1.58], "Hf151": [3.94, -1.27, 4.55], "Hf188": [3.0, -4.78, 3.71], "O247": [4.02, 0.74, 7.12]}, "top, those over 0.1 Å from the start": {"H291": [0.0, 0.0, 0.0]}, "end, those over 0.1 Å from the start": {"H291": [0.82, -0.64, 1.08], "O259": [-2.24, -0.06, -0.62], "O134": [2.5, 0.61, -0.26], "Si120": [2.21, -0.13, 1.13], "O254": [2.16, 1.01, 2.34], "O284": [-1.38, -2.46, 1.11], "Si211": [0.24, -2.86, 1.18], "O215": [-1.18, -2.05, -1.93], "Si278": [-2.53, -1.21, -1.72], "O228": [2.0, 3.08, -1.02], "Si138": [3.15, 2.06, -0.53], "O167": [0.75, -2.94, -0.38], "O139": [-0.14, 2.3, 2.76], "Si236": [-0.26, -3.32, -1.6], "Al198": [0.96, 1.14, 3.72], "Si147": [-2.67, -2.85, 1.99], "Si257": [1.34, 3.52, -2.42], "O170": [3.85, 2.57, 0.85], "O281": [3.3, -1.23, 1.5], "O152": [0.47, -4.27, 1.96], "O253": [-1.13, -4.54, -1.03], "Hf213": [3.29, 2.85, 2.7], "O195": [-2.24, -4.3, 2.69], "O124": [2.05, -0.25, 4.69], "Hf173": [0.18, 4.74, 2.37], "Hf192": [4.74, -2.64, 1.5], "Hf151": [3.87, -1.22, 4.9], "Hf188": [3.01, -5.0, 3.84], "O247": [3.92, 0.35, 6.76]}}, "other_routes_in_r²SCAN": ["Its start had the H atom bonded to the stack, and not free.", "Its top lies 0.15 eV over the given one's."], "run_times": ["r²SCAN relaxation in our DFT code (290 atoms): 184 s on 16 vCPUs (AMD EPYC).", "r²SCAN single point with a search for lower states in our DFT code, 5 runs (289 to 290 atoms): 177 to 434 s each on 32 vCPUs (AMD EPYC, Intel Xeon).", "sketches of the reaction's routes from a model of springs: 5 s on 2 vCPUs (AMD EPYC).", "searches for saddles and their ends with a learned potential, and not DFT (290 atoms): 29 s on one shared H100.", "r²SCAN single point in our DFT code, 4 runs (290 atoms): 144 to 703 s each on 16 vCPUs (AMD EPYC, Intel Xeon).", "r²SCAN relaxation of a reaction's end in our DFT code, 7 runs (289 to 290 atoms): 536 to 1,649 s each on 16 vCPUs (AMD EPYC, AMD EPYC 9755, Intel Xeon).", "r²SCAN elastic band in our DFT code, 2 runs (290 atoms): 2,687 to 5,802 s each on 32 vCPUs (AMD EPYC, Intel Xeon).", "HSE06 relaxation in our DFT code (290 atoms): 755 s on 32 vCPUs (AMD EPYC).", "HSE06 single point with a search for lower states in our DFT code (290 atoms): 77 s on one H200.", "HSE06 relaxation of a reaction's end in our DFT code (290 atoms): 2,229 s on 32 vCPUs (AMD EPYC).", "HSE06 relaxation of a reaction's end in our DFT code, 2 runs (289 to 290 atoms): 32 to 46 s each on one H100.", "HSE06 elastic band in our DFT code (290 atoms): 490 s on one H100.", "HSE06 single point with a search for lower states in our DFT code, 4 runs (289 to 290 atoms): 64 to 74 s each on one H100.", "HISS single point with a search for lower states in our DFT code, 4 runs (289 to 290 atoms): 81 to 93 s each on one H100.", "HISS single point with a search for lower states in our DFT code (290 atoms): 97 s on one H200.", "RPBE single point with a search for lower states in our DFT code, 5 runs (289 to 290 atoms): 133 to 297 s each on 32 vCPUs (AMD EPYC, Intel Xeon).", "r²SCAN+rVV10 single point with a search for lower states in our DFT code, 5 runs (289 to 290 atoms): 212 to 455 s each on 32 vCPUs (AMD EPYC, Intel Xeon).", "LC-ωPBE single point with a search for lower states in our DFT code, 5 runs (289 to 290 atoms): 124 to 148 s each on one H100.", "r²SCAN displacements of hydrogen in our DFT code, 3 runs (290 atoms): 610 to 870 s each on 16 vCPUs (AMD EPYC, Intel Xeon)."]}